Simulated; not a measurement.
{"formula": "Rb2PdO2", "space_group": "Immm", "property": "effective masses", "method": {"name": "r²SCAN without spin–orbit coupling or phonons, as the bare bands' conductivity masses, averaged over each edge's carriers at 300 K", "program": "The DFT code and BoltzTraP2 26.3.1", "known_error": "We have no test on the edges of a gap that may lie between d levels, whose masses depend strongly on the functional."}, "notes": ["A carrier's mass is the harmonic mean over directions.", "The distance to the next band is the least at one k-point, among the states within 0.1 eV of the edge.", "Values are capped at 50 mₑ. A heavier mass is only rough, and the interpolation's noise can make it far too light.", "Coordinates of k are in the reciprocal axes of the conventional cell.", "The remaining notes are on the crystal's structure and ground state.", "In our tests on compounds of Rh, Ir, Pd, Pt or Au with oxygen or a halogen, the gap in r²SCAN was typically 30 to 50% narrower than HSE06's, which may itself be too wide."], "caution": "Some of these results are doubtful; see the notes after them.", "values": {"electron_mass_mₑ": 3.0, "electron_masses_by_direction_mₑ": {"along b": 1.8, "along a": 3.6, "along c": 6.4}, "electron_density_of_states_mass_mₑ": 4.3, "effective_density_of_conduction_states_at_300_K_per_cm3": 2.2e+20, "conduction_bottom_at": "zone-boundary point k = (0.5, 0.5, 0.5)", "distance_to_the_next_conduction_band_eV": 2.31, "hole_mass_mₑ": 2.0, "hole_masses_by_direction_mₑ": {"along a": 0.93, "along b": 2.5, "along c": "over 50"}, "hole_density_of_states_mass_mₑ": 5.2, "effective_density_of_valence_states_at_300_K_per_cm3": 3e+20, "valence_top_at": "zone-boundary point k = (0.5, 0, 0.5)", "distance_to_the_next_valence_band_eV": 0.77}, "structure": {"cell": {"a": 3.198, "b": 6.205, "c": 9.015}, "sites": [["Rb", "4i", 0, 0, 0.322], ["Pd", "2b", 0, 0.5, 0.5], ["O", "4g", 0, 0.2128, 0]], "relaxed_in": "r²SCAN", "starting_structure": "a calculated one, made by putting other elements into a structure from the Materials Project or the Crystallography Open Database and relaxing it with the learned potential PET-OMat"}, "ground_state": {"method": "r²SCAN", "program": "dft", "energy_above_hull_meV_per_atom": 0, "magnetic_order": "none"}, "notes_on_the_results": {"notes": ["Holes, whose edge lies at the zone-boundary point k = (0.5, 0, 0.5): 0.93 mₑ along a, 2.50 along b and 160 along c, with a harmonic mean of 2.02. Their density-of-states mass, with all bands and valleys, is 5.25 mₑ. At the edge's own wavevector, the next band lies 1.33 eV lower. Among the states within 0.1 eV of the edge, that vertical distance falls to about 0.77 eV.", "The gap of these bands, 1.53 eV, is well under HSE06's with spin–orbit coupling, 3.01, so their edges may be other states than the real ones, or have other shapes."]}, "run_times": {"this_property": ["r²SCAN single point with band energies, 5 runs (5 atoms, 128 k-points): from 8 s (bands at 114 k-points) to 14 s (bands at 255 k-points) on 4 vCPUs (Intel Xeon), summing to 60 s.", "BoltzTraP2, band interpolation and Boltzmann transport (5 atoms, 2 bands, 619 irreducible k-points): 9 s on 4 vCPUs (AMD EPYC).", "Together these used 4.6 vCPU-minutes."]}}